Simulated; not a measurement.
{"material": "amorphous Ni₆₇Ca₁₆P₁₂W₅", "nominal_atomic_percent": {"Ca": 16.0, "Ni": 67.0, "P": 12.0, "W": 5.0}, "how_its_cells_were_made": "The learned potential PET-MAD-S 1.6 cooled 6 melts of about 100 atoms (starting temperature 1800 to 2100 K) at 19 to 23 K/ps, with its pressure corrected to DFT's, to 45% of their starting temperature, and then to 300 K in a few ps. VASP, in r²SCAN at one k-point, without spin, then relaxed each glass's atoms and volume at 0 K. So fast a quench leaves more disorder than a real glass has, and the composition may really crystallise or unmix.", "cell": "Number 5 of 6. One cell's values scatter about the glass's.", "atoms_in_the_cell": {"Ca": 16, "Ni": 67, "P": 12, "W": 5}, "structure": {"method": "A learned potential's quench, relaxed in r²SCAN by VASP.", "cubic_cell_side_angstrom": 11.203, "positions_angstrom": {"Ca": [[1.55, 2.46, 9.48], [10.96, 8.16, 2.47], [4.39, 9.52, 4.7], [7.62, 0.94, 10.17], [6.06, 4.6, 2.18], [6.12, 9.1, 9.38], [6.55, 7.68, 6.42], [8.71, 6.04, 9.36], [2.43, 0.5, 6.49], [9.9, 9.11, 8.81], [3.54, 4.88, 10.93], [7.16, 2.86, 4.8], [3.03, 3.48, 4.82], [2.22, 0.43, 0.65], [5.41, 10.34, 1.42], [4.96, 2.76, 7.94]], "Ni": [[4.62, 7.55, 2.22], [1.75, 8.53, 4.74], [7.2, 9.58, 4.25], [2.6, 7.6, 0.67], [9.6, 3.53, 10.46], [8.32, 2.79, 1.05], [0.26, 4.15, 3.33], [1.04, 9.23, 11.08], [6.25, 3.58, 10.7], [9.25, 7.67, 0.34], [10.18, 5.56, 1.16], [8.33, 6.58, 2.46], [1.31, 5.82, 1.68], [4.22, 7.06, 9.23], [7.72, 3.55, 8.91], [0.28, 3.5, 0.91], [8.97, 4.27, 2.84], [5.92, 5.28, 8.52], [10.01, 5.87, 4.19], [3.71, 9.79, 8.09], [1.67, 5.57, 9.04], [5.45, 5.12, 6.04], [9.16, 11.1, 3.97], [7.66, 1.65, 7.52], [10.41, 1.43, 0.33], [1.99, 4.1, 7.28], [5.07, 1.0, 5.26], [8.94, 9.61, 6.12], [4.22, 0.33, 9.61], [1.32, 9.07, 7.12], [3.74, 5.53, 7.53], [7.23, 0.14, 5.62], [9.18, 6.07, 6.55], [10.13, 10.23, 0.24], [11.19, 0.0, 7.63], [2.45, 9.38, 2.33], [0.3, 7.0, 10.7], [11.11, 10.12, 5.37], [1.73, 6.56, 6.62], [10.88, 4.23, 8.45], [8.45, 0.33, 1.58], [6.87, 0.56, 3.32], [6.07, 6.03, 10.67], [8.37, 9.19, 2.29], [10.99, 11.05, 2.34], [6.81, 7.76, 0.92], [3.81, 2.61, 1.71], [1.17, 6.21, 4.27], [3.49, 6.52, 5.07], [5.5, 11.17, 7.4], [9.95, 1.84, 8.66], [3.44, 5.33, 2.83], [11.09, 6.78, 8.04], [6.18, 1.89, 1.36], [9.12, 3.52, 7.0], [3.59, 7.86, 6.99], [3.52, 9.34, 10.5], [1.79, 10.55, 9.19], [7.64, 5.57, 4.74], [0.23, 2.51, 6.71], [8.76, 7.85, 4.5], [7.97, 5.12, 0.52], [1.15, 1.96, 2.54], [5.51, 6.3, 4.06], [0.24, 1.17, 4.55], [9.98, 3.11, 4.84], [3.02, 0.71, 3.53]], "P": [[4.75, 7.65, 0.08], [1.37, 10.57, 3.79], [7.64, 10.64, 7.6], [7.37, 4.84, 6.97], [0.12, 4.91, 10.5], [11.09, 0.24, 9.85], [4.97, 1.55, 3.2], [2.6, 7.31, 2.99], [4.69, 2.01, 10.9], [6.66, 7.84, 3.16], [8.09, 9.51, 0.18], [2.09, 3.82, 2.08]], "W": [[10.82, 7.72, 5.8], [0.05, 4.83, 6.04], [9.86, 2.02, 2.7], [9.56, 0.99, 6.16], [1.96, 7.99, 9.12]]}}, "density": {"method": "The volume that VASP's r²SCAN gave after the learned potential's quench.", "known_error": "Against 31 measured amorphous metals it was 3% high on average, and its root-mean-square error in a change was 9%.", "g_per_cm3": 6.93}, "resistivity": {"method": "Calculated by the Kubo–Greenwood formula, in r²SCAN without spin, by our plane-wave PAW DFT code, at 500 eV on a shifted 3×3×3 mesh. The formula's delta function is broadened to a half-width of 0.1 eV at 1/e of its height. The conductivity is averaged over the axes. The structure is VASP's relaxed one, with no thermal motion, so the temperature enters only by the Fermi function. Spin–orbit coupling, localisation beyond the cell, and a real sample's impurities, voids and surfaces are left out.", "known_error": "It narrowly missed our bar on 93 measured amorphous metals with under 40% of Mn, Fe and Co. It was about 10% low on average, and the root-mean-square error of the logarithm was 26% (32% among films), against 53% for one constant. By a split made afterwards, the 71 that are based on transition metals give 21% against 28%, with 83% of clearly different pairs in the right order, where our bar is 85%. All ten that measure over 300 µΩ cm came out at 0.4 to 0.7 of that. Only one of the 93 held nitrogen, and none was a boride or phosphide of an early transition metal.", "at_300_k_microohm_cm": 188.0, "at_other_broadenings_microohm_cm": {"0.05 eV": 200.0, "0.2 eV": 188.0, "0.4 eV": 187.0}, "notes_on_the_results": {"cautions": ["Among the checked alloys that were calculated at 100 to 200 µΩ cm, one constant did as well as this method (22%), so a small difference from another such alloy may not be real."]}}, "density_of_states": {"method": "Our sums over the same levels, in r²SCAN without spin, by our plane-wave PAW DFT code, each broadened by exp(−x²/s²) with s = 0.15 eV, and counting both spins.", "known_error": "It wasn't checked against measurements. A measured Sommerfeld coefficient is larger than the bare one, by the electrons' coupling to vibrations and spins.", "at_the_fermi_level_per_ev_and_atom": 0.71}, "run_times": ["r²SCAN ground state and Kubo–Greenwood sums in our DFT code (100 atoms): 259 s on 16 vCPUs (AMD EPYC)."]}